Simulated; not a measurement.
{"formula": "Li2CeCoF8", "space_group": "Cmmm", "property": "band gap", "method": {"name": "HSE06, without phonons or spin–orbit coupling", "program": "dft", "known_error": "In our tests on 44 magnetic insulators of 3d metals, HSE06 missed the measured gap, mostly an edge of absorption, by 0.7 eV on average, and was usually too wide."}, "notes": ["The least direct gap is taken within one spin.", "HSE06 can hold up moments and open a false gap in a compound that is really a metal, as many with one d electron or a mixed valence are.", "Coordinates of k are in the reciprocal axes of the conventional cell.", "The remaining notes are on the crystal's structure and ground state.", "r²SCAN+U can choose the wrong magnetic order, or give one to a crystal that really has none."], "caution": "The crystal's structure or ground state is in some doubt; see the notes after the results.", "values": {"band_gap_eV": 1.7, "gap_type": "indirect", "valence_top_at": "zone-boundary point k = (0, 0, 0.5)", "conduction_bottom_at": "zone-boundary point k = (0, 1, 0)", "least_direct_gap_eV": 1.74, "least_direct_gap_at": "Γ", "sizes_of_the_largest_moments_within_atomic_spheres_μB": {"Co": 2.62}}, "structure": {"cell": {"a": 6.438, "b": 6.724, "c": 6.855}, "sites": [["Li", "4k", 0, 0, 0.311], ["Ce", "2b", 0.5, 0, 0], ["Co", "2c", 0.5, 0, 0.5], ["F", "4i", 0, 0.1875, 0], ["F", "4j", 0, 0.2086, 0.5], ["F", "8o", 0.2945, 0, 0.259]], "relaxed_in": "r²SCAN+U (U = 1 eV on Ce and 2.3 eV on Co)", "starting_structure": "a calculated one from the Alexandria database"}, "ground_state": {"method": "r²SCAN+U", "program": "dft", "energy_above_hull_meV_per_atom": 81, "band_gap_eV": 0.57, "magnetic_order": "ferromagnetic", "kind_of_order_is_decided_in_this_method": false}, "notes_on_the_results": {"notes": ["Both edges belong to the minority spin.", "The remaining notes are on the crystal's structure and ground state.", "The magnetic order is undecided, since the lowest states are too close to rank with confidence."]}, "run_times": {"this_property": ["HSE06 single point with band energies (12 atoms, 63 k-points, bands at 7 k-points, spin-polarised): 2.1 min on 16 vCPUs (Intel Xeon)."]}}